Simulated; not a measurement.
{"formula": "BaTb2S4", "space_group": "Pnma", "property": "point defect", "of": {"defect": "Tb vacancy", "site": ["Tb", "4c", 0.0697, 0.25, 0.392]}, "method": {"name": "r²SCAN+rVV10 supercell at one k-point, searched from several starting structures in PBEsol, corrected for its size, and set against HSE06's band edges", "program": "VASP 6.6.1, with our DFT code for the band edges and the permittivity, and pydefect 0.10.1 for the correction", "known_error": "This sort of defect wasn't checked systematically, but donors' levels deeper than 0.1 eV were 0.4 eV from measured ones on average, and anion vacancies' 0.6 eV, and localised holes were up to 0.8 eV too deep; formation energies were 0.5 eV off for Schottky and Frenkel pairs, nearly all in halides, and a like calculation of neutral oxygen vacancies was 0.8 eV off."}, "notes": ["Charges from +3 to −3 were calculated, in a supercell of 84 atoms whose images lie 12.1 Å apart. There, at one mean-value k-point, away from Γ, VASP relaxed 57 defect structures with PBEsol, and then, with r²SCAN+rVV10, the best at each charge that the defect held. A relaxation stops, often at its first step in the second functional, once it is predicted to gain under 4 meV more in the first or 8 meV in the second, and that gain is counted. One that runs out of steps may have up to 50 meV left. The size correction (after Kumagai and Oba) uses a static permittivity of 13.7 to 15.5 by axis. Of two sites it is on the one that is lowest at a charge of −3, by 0.41 eV in PBEsol. Its other charges were started only there, and on another site its levels may differ.", "The remaining notes are on the crystal's structure and ground state.", "Tb is calculated as trivalent, with its 4f electrons held in the core, so their moment and levels are left out. Its PAW file is pslibrary's, regenerated with an added f projector that was set by agreement with VASP.", "The gap in r²SCAN+rVV10 is usually too narrow, but the 4f levels that are left out, above all Pr's and Tb's, can really lie inside a wide gap, and make the real one narrower still."], "caution": "Some of these results are doubtful; see the notes after them.", "structure": {"cell": {"a": 12.22, "b": 4.044, "c": 14.525}, "sites": [["Ba", "4c", 0.2432, 0.25, 0.1614], ["Tb", "4c", 0.0697, 0.25, 0.392], ["Tb", "4c", 0.0781, 0.25, 0.8979], ["S", "4c", 0.0808, 0.25, 0.5781], ["S", "4c", 0.2916, 0.25, 0.8345], ["S", "4c", 0.3737, 0.25, 0.5229], ["S", "4c", 0.4791, 0.25, 0.2827]], "relaxed_in": "r²SCAN+rVV10", "starting_structure": "a calculated one from the Materials Project"}, "values": {"host_band_gap_eV": 2.58, "stable_charges": [3, 1, -1, -2, -3], "further_charges_may_be_stable": true, "transition_levels": [{"charges": "+3/+1", "above_valence_band_eV": 0.2, "below_conduction_band_eV": 2.38}, {"charges": "+1/-1", "above_valence_band_eV": 0.87, "below_conduction_band_eV": 1.71}, {"charges": "-1/-2", "above_valence_band_eV": 1.18, "below_conduction_band_eV": 1.4}, {"charges": "-2/-3", "above_valence_band_eV": 1.33, "below_conduction_band_eV": 1.24, "kind": "hole localised at the defect"}], "formation_energy_with_fermi_level_at_valence_band_top_eV": {"+3": 1.85, "+2": 2.13, "+1": 2.24, "0": 3.46, "-1": 3.98, "-2": 5.16, "-3": 6.5}, "formation_energy_with_fermi_level_in_mid_gap_eV": 2.58, "growth_for_these_energies": {"favours_the_defect": "most", "chemical_potentials_from_elements_at_0_K_eV": {"Tb": -6.12}, "in_equilibrium_with": ["solid BaS₃ from the Materials Project", "solid TbS₂ from the Materials Project"]}, "opposite_growth": {"chemical_potentials_from_elements_at_0_K_eV": {"Tb": -1.42}, "in_equilibrium_with": ["solid BaS from the Materials Project", "solid TbS from the Materials Project"], "adds_to_formation_energy_eV": 4.7}, "unpaired_electrons_outside_4f_shells": {"+3": 0, "+1": 0, "-1": 0, "-2": 1, "-3": 0}, "capture_of_a_carrier": {"charge_before": -2, "captures": "electron", "zero_phonon_line_eV": 1.24, "relaxation_energy_eV": 0.51, "mean_phonon_energy_meV": 23, "huang_rhys_factor": 21.8, "classical_barrier_to_nonradiative_capture_eV": 0.27, "emission_peak_if_radiative_eV": 0.74, "emission_width_at_300_K_eV": 0.39}}, "ground_state": {"method": "r²SCAN+rVV10", "program": "our DFT code", "energy_above_hull_meV_per_atom": 0, "magnetic_order_without_4f_moments": "none"}, "notes_on_the_results": {"notes": ["Aligned by the mean electrostatic potential, HSE06's valence-band top lies 0.36 eV below r²SCAN+rVV10's, and its conduction-band bottom 0.18 eV above r²SCAN+rVV10's, whose gap is 2.04 eV with the supercell's settings. The 4f electrons of Tb are held in the core, so any band edge, level or trapping that they would bring is left out. Unless it is said below, a deep level stays put while those edges move, so its depth changes by that edge's shift.", "The level (+3/+1) takes more than one electron at once, but there the charge +2 lies 0.09 eV higher, so near that a negative U isn't shown. The level (+1/−1) takes more than one electron at once (negative U), and there the charge 0 lies 0.35 eV higher. At the level (−2/−3) the hole is localised on a single S (one with 2 Ba and 2 Tb neighbours). Its energy is taken from the orbital that it empties, in the distorted cell with that orbital filled, since r²SCAN would spread it out, and moves with the valence-band top from r²SCAN to HSE06.", "At a charge of −3, its 6 nearest S (at first 2.71 to 2.77 Å away) move about 0.15 Å outwards. At a charge of −1, one S atom nearby moves 1.0 Å towards the site, and then has 1 S at 2.11 Å, while one other S atom moves 0.6 Å towards the site. At a charge of +1, one S atom nearby moves 2.4 Å, into the empty site, and then has 2 S at 2.10 to 2.14 Å. At a charge of +3, one S atom nearby moves 3.2 Å, into the empty site, and then has 3 S at 2.09 to 2.13 Å. At a charge of −2 the defect has the localised hole. 66% of its orbital is on one S. The S's 2 bonds to Tb, of 2.67 Å, lengthen by 0.11 Å, and its 2 bonds to Ba, of 3.12 Å, lengthen by 0.08 Å.", "At a charge of −2 the defect can capture an electron from the conduction-band bottom, which frees 1.24 eV. The atoms then move, by 3.7 amu^½ Å in mass-weighted distance, and give 0.51 eV to phonons, so the emission peaks at 0.74 eV. Of that relaxation, 0.13 eV is the correction for the cell's size, mostly for the ions' polarisation beyond it. The motion and its forces are only those within the cell. By the forces that set off that motion, the phonons' mean energy is 23 meV, and so the Huang–Rhys factor is 22. That makes the band 0.26 eV wide at half its height in the cold, and 0.39 eV at 300 K. The two states' parabolas cross 0.27 eV up, which is the classical barrier to capture without light. Any error in HSE06's gap passes into these energies. Stiff modes rule the phonons' mean energy, so the Huang–Rhys factor is a lower bound. In our tests in GaN, this method's emission peaks were 0.15 to 0.9 eV too low.", "At a charge of −1 or above, the vacancy's holes can bond the anions around it in many ways. So further starting structures brought those anions together, or moved one towards the empty site. The most promising new structures, if any, were also relaxed in r²SCAN+rVV10, and count where it finds them clearly lower. A still lower one isn't ruled out. That near the valence-band top, and at so high a charge, (+3/+1) may not lie in the gap at all, given the error of the correction for the cell's size.", "With the Fermi level less than 0.41 eV below the conduction-band bottom its energy is below zero, so it would form until it had pushed the Fermi level back.", "The level (+3/+1) lies inside r²SCAN's own valence band, and would leave the gap if it moved with that edge to HSE06's. The charge −2 is stable by only 0.08 eV, which is within this method's error, so it may not be stable at all. At a charge of +3 it has in effect become S on Tb's site beside a vacancy of S. No barrier to that change was calculated, so a plain vacancy may persist, with other levels. Only the nearest neighbours are listed, so longer bonds may be left out. HSE06 often makes so wide a gap too narrow, by a few tenths of an eV or, in the widest, by over 2 eV, so levels may lie further from one edge or both than is given, and one just inside the true gap may be missed. The edges' error also passes into the formation energies of charged states, and of those with a shallow or localised carrier."]}, "run_times": {"this_property": ["Our DFT code, r²SCAN single point (28 atoms, 12 k-points): 29 s on 4 vCPUs (Intel Xeon).", "Our DFT code, r²SCAN single point (28 atoms, 81 k-points): 12 s on 16 vCPUs (Intel Xeon).", "Our DFT code, r²SCAN single point with band energies (28 atoms, 12 k-points, bands at 45 k-points): 22 s on 16 vCPUs (Intel Xeon).", "Our DFT code, r²SCAN single point with band energies, 2 runs (28 atoms, bands at 4 k-points): 35 s (24 k-points) and 40 s (12 k-points) on 4 vCPUs (Intel Xeon).", "Our DFT code, HSE06 single point (28 atoms, 12 k-points): 2.6 min on 32 vCPUs (Intel Xeon).", "Our DFT code, r²SCAN DFPT Γ-point phonons, permittivity and Born charges with their ground state (28 atoms, 24 k-points, 160-point k-mesh for the field's response in a reduced basis): 34 min on 16 vCPUs (Intel Xeon).", "pydefect, finite-size charge corrections, 68 runs: 2 to 7 s each on 4 vCPUs, summing to 2.8 min.", "Its runs, timed or not, include those on the perfect crystal, and any on an element, but not those behind its hull of competing phases."]}}